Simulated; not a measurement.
{"formula": "K2Pu2HfSe6", "space_group": "C2/m", "property": "band gap", "method": {"name": "HSE06, without phonons or spin–orbit coupling", "program": "dft", "known_error": "We have no test on such magnets, and in our tests on four magnetic dioxides of actinides HSE06 missed the measured gap by 0.3 eV on average."}, "notes": ["Whether the gap is direct is judged in the zone of the magnetic cell, which is 4 times as large as the crystal's primitive cell and folds its bands.", "HSE06 with spin–orbit coupling isn't set up here for magnets.", "Spin–orbit coupling, which is left out, splits a partly filled f shell, and may change this gap markedly.", "The remaining notes are on the crystal's structure and ground state.", "A partly filled 5f shell has several states in r²SCAN, and a calculation can end in one that is up to 0.1 eV per atom above the lowest, with another gap and another ranking of the magnetic orders.", "r²SCAN puts the filled 5f levels of plutonium too high and the empty ones too low, so the real gap may be much wider than r²SCAN's.", "r²SCAN+rVV10 can choose the wrong magnetic order, or give one to a crystal that really has none."], "caution": "The crystal's structure or ground state is in some doubt; see the notes after the results.", "structure": {"cell": {"a": 7.196, "b": 12.29, "c": 8.008, "beta": 107.9}, "sites": [["K", "4g", 0, 0.1724, 0], ["Pu", "4h", 0, 0.3336, 0.5], ["Hf", "2c", 0, 0, 0.5], ["Se", "4i", 0.2384, 0, 0.2981], ["Se", "8j", 0.226, 0.155, 0.703]], "relaxed_in": "r²SCAN+rVV10", "starting_structure": "a calculated one from the Alexandria database"}, "values": {"band_gap_eV": 2.2, "gap_type": "indirect", "least_direct_gap_eV": 2.24, "band_gap_with_spin_orbit_eV": null}, "ground_state": {"method": "r²SCAN+rVV10", "program": "dft", "energy_above_hull_meV_per_atom": 20, "band_gap_eV": 0.88, "magnetic_order": "antiferromagnetic"}, "notes_on_the_results": {"notes": ["The remaining notes are on the crystal's structure and ground state.", "The ground state's moments on plutonium are the spins alone, without the orbital moments that spin–orbit coupling brings. The real moments on plutonium, and their order, may be quite different, or they may vanish.", "In its magnetic order, a distortion shifts atoms by up to 0.02 Å, which is averaged out in the structure that is given."]}, "run_times": {"this_property": ["HSE06 single point with band energies (44 atoms, 4 k-points, bands at 3 k-points, spin-polarised): 7.7 h on 32 vCPUs (Intel Xeon).", "PBEsol+U single point, with its SCF unconverged, 2 runs (44 atoms, 2 k-points, spin-polarised): 13 to 23 min each on 4 vCPUs (Intel Xeon).", "PBEsol+U single point (44 atoms, 2 k-points, spin-polarised): 16 min on 16 vCPUs (Intel Xeon).", "PBEsol+U search for the lowest filling of the orbitals, with its SCF unconverged (44 atoms, 2 k-points, spin-polarised, light settings): 12 min on 4 vCPUs (Intel Xeon).", "HSE06 single point with band energies, unfinished (44 atoms, 4 k-points, bands at 3 k-points, spin-polarised): 10 h on 32 vCPUs (Intel Xeon).", "Together these used 575 vCPU-hours."]}}